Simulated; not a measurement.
{"formula": "NaU3O5S3", "space_group": "P-62m", "property": "relaxed structure and formation energy", "method": {"name": "r²SCAN", "program": "dft", "known_error": "On compounds of Pa to Cm in our tests, with or without rVV10, it missed over 50 measured formation enthalpies by 0.07 to 0.08 eV per atom and 147 volumes by 2.2% on average. Its competing phases and elements may have used any of our builds. Put on one zero, their energies agreed within 0.13 meV per atom in nine of ten, but about one magnetic run in fifty ended in another state."}, "notes": ["A learned potential took the relaxation's first steps, and DFT finished it. No distortion of lower symmetry was looked for, except any that an order of spins or orbitals brings, so the crystal may be unstable against one.", "The values with spin–orbit coupling rest on a further run, with no atom moved and the spins started along c. All the others leave it out. With Pa to Cm we haven't tested the coupling's effect on the formation energy against measurement, and it can differ much between functionals and between programs.", "The hull is built from a list of measured and predicted phases of these elements, in the same method. Most of those were relaxed by a learned potential and then loosely by DFT, which in a few left the potential's cell as it was.", "In our tests the cohesive energies of Th to Cm missed by up to 1 eV per atom.", "A label such as O1 counts that element's sites, in the structure's order.", "Our list of phases has no other structure of this formula, so none was compared.", "A partly filled 5f shell has several states in r²SCAN, and a calculation can end in one that is up to 0.1 eV per atom above the lowest, with another gap and another ranking of the magnetic orders.", "The moments on uranium are the spins alone, without the orbital moment, which opposes the spin and is usually as large or larger. The real moments on uranium, and their order, may be quite different, or they may vanish.", "Uranium has no stable isotope, so this crystal is radioactive.", "Its two gaps alone don't show whether spin–orbit coupling has inverted the bands.", "With spin–orbit coupling a gap in r²SCAN is usually too narrow, unless the bands are inverted, so it needn't be nearer the real one than the gap without.", "r²SCAN can choose the wrong magnetic order, or give one to a crystal that really has none."], "structure": {"cell": {"a": 7.667, "c": 4.15}, "sites": [["Na", "1a", 0, 0, 0], ["U", "3g", 0.4234, 0, 0.5], ["O", "2d", "1/3", "2/3", 0.5], ["O", "3f", 0.4122, 0, 0], ["S", "3g", 0.7619, 0, 0.5]], "relaxed_in": "r²SCAN", "before_relaxation": {"source": "a calculated one, made by putting other elements into a structure from the Materials Project or the Crystallography Open Database and relaxing it with the learned potential PET-OMat", "space_group": "P-62m", "cell": {"a": 7.653, "c": 4.183}, "sites": [["Na", "1a", 0, 0, 0], ["U", "3g", 0.4188, 0, 0.5], ["O", "2d", "1/3", "2/3", 0.5], ["O", "3f", 0.408, 0, 0], ["S", "3g", 0.7615, 0, 0.5]]}}, "values": {"formation_energy_eV_per_atom": -2.731, "energy_above_hull_meV_per_atom": 11, "cohesive_energy_eV_per_atom": 6.11, "band_gap_eV": 0.69, "gap_is_direct": false, "least_direct_gap_eV": 0.8, "density_g_per_cm3": 7.18, "volume_Å3_per_atom": 17.61, "magnetic_order": "antiferromagnetic", "kind_of_order_is_decided_in_this_method": true, "net_moment_μB_per_formula_unit": 0.0, "formation_energy_with_spin_orbit_eV_per_atom": -2.763, "band_gap_with_spin_orbit_eV": 0.37, "dimensions_of_bonding": 3, "is_polar": false, "nearest_neighbours_Å": {"U–O": 2.08, "U–S": 2.6, "Na–S": 2.76}, "neighbours": {"Na": "6 S at 2.76 Å and 3 O at 3.16 Å", "U": "4 O (2 at 2.08 and 2 at 2.29 Å) and 3 S (1 at 2.60 and 2 at 2.82 Å) [UO₄S₃ pentagonal bipyramid]", "O1": "3 U at 2.29 Å", "O2": "2 U at 2.08 Å (175° apart) and 1 Na at 3.16 Å", "S": "3 U (1 at 2.60 and 2 at 2.82 Å) and 2 Na at 2.76 Å"}, "shortest_distances_of_other_pairs_Å": {"Na–U": 3.85, "U–U": 3.97}, "lowest_mixture_of_other_formulas": [{"formula": "UO2", "space_group": "Cmce", "share_of_atoms": 0.583, "formation_energy_eV_per_atom": -3.691, "structure_is_from": "our own calculations"}, {"formula": "Na3US4", "space_group": "P2/c", "share_of_atoms": 0.222, "formation_energy_eV_per_atom": -1.597, "structure_is_from": "Alexandria"}, {"formula": "S", "share_of_atoms": 0.111}, {"formula": "UOS", "space_group": "P4/nmm", "share_of_atoms": 0.083, "formation_energy_eV_per_atom": -2.8, "structure_is_from": "the Materials Project"}], "energy_above_that_mixture_meV_per_atom": 11}, "notes_on_the_results": {"notes": ["Through its 3 O and 6 S, Na shares faces with 2 Na and 6 U, and corners with 6 U. Through its 4 O and 3 S, U shares faces with 2 Na, edges with 4 U, and corners with 2 Na and 4 U.", "The formation energy is relative to bcc Na, α-U, O₂ molecules and orthorhombic S₈.", "Its gap is called direct or indirect in the zone of the magnetic cell, which is twice as large as the crystal's primitive cell and folds its bands. r²SCAN puts the filled 5f levels of uranium too high and the empty ones too low, so the real gap may be much wider than r²SCAN's, as it was by 1.5 to 2 eV in our tests of three dioxides."]}, "run_times": {"relaxation_and_ground_state": ["r²SCAN single point, 8 runs: from 14 s (12 atoms, 96 k-points, light settings) to 55 s (12 atoms, 360 k-points, spin-polarised) on 4 vCPUs (Intel Xeon), summing to 4.2 min.", "r²SCAN single point, 4 runs (24 atoms, spin-polarised): from 11 s (48 k-points, light settings) to 32 s (5×5×5 k-mesh) on 16 vCPUs, summing to 78 s.", "r²SCAN relaxation (12 atoms, 112 k-points, spin-polarised, 7 steps): 50 s on 16 vCPUs (AMD EPYC).", "r²SCAN single point (24 atoms, 48 k-points, spin-polarised, light settings): 37 s on 16 vCPUs (Intel Xeon).", "r²SCAN single point with band energies, 4 runs (24 atoms, spin-polarised): from 22 s (5×5×5 k-mesh, bands at 20 k-points) to 69 s (5×5×5 k-mesh, bands at 99 k-points) on 16 vCPUs (AMD EPYC), summing to 2.4 min.", "r²SCAN+SOC single point with band energies, 2 runs (24 atoms, 48 k-points): 51 s (bands at 14 k-points) and 3.1 min (with a search for the band edges over many further k-points) on 16 vCPUs.", "Together these used 2.7 vCPU-hours."]}}